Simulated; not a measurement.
{"formula": "Tl3TiCl6", "space_group": "P2_1/c", "property": "orbital make-up of the electronic states", "method": {"name": "r²SCAN+U+rVV10 (U = 1.4 eV on Ti), with Löwdin's projections of the states", "program": "our DFT code", "known_error": "In our tests on eleven compounds of Cr to Ni, VASP's U, which acts on other orbitals than our DFT code's, gave the d states 1 to 9 points more of the valence edge, in one made the lowest empty state another band's, and moved the d states' centre up by up to 0.4 eV and the anion's p down by up to 0.6 in the five where those were compared, while another choice of orbitals often changes a share by 10 to 60% of itself."}, "notes": ["Our DFT code projects the states on free atoms' orbitals, made orthogonal by Löwdin's method, and our own script averages over energy, so counts and shares are approximate.", "A shell's centre is the mean energy of the middle 80% of its filled states, over all its element's atoms, and its marks are the means around their 10% and 90% points. Its count includes its share of the bonds, so a formally empty shell has one too.", "Energies are from the valence-band top, and states are counted down to −17 eV. A shell may have gaps between its marks, so its centre is a mean and needn't be a level. Weight in a distant band can pull a mark far out, and the centre too.", "The U lowers the filled states of the shell that it acts on and raises the empty ones, so these figures depend on its size.", "The shares of the highest filled and the lowest empty state are means over any states that are degenerate with them. Those within 0.3 eV can differ, since a flatter band nearby can outweigh that state.", "The rest of the states lies in shells that aren't named, such as most elements' outer s, or in no orbital, as between the atoms. Most metals' empty p shells aren't projected on, so their neighbours' counts and shares take in part of that weight.", "These states are calculated without spin–orbit coupling, which would split Tl 6p.", "The remaining notes are on the crystal's structure and ground state.", "In our tests on five chlorides and bromides, the gap in r²SCAN with a U was up to 1.5 eV too narrow.", "r²SCAN+U+rVV10 can choose the wrong magnetic order, or give one to a crystal that really has none.", "A U can give moments to a compound with one d electron that really has none, as it does the metal SrVO₃, and VO₂, whose ions really pair."], "caution": "The crystal's structure or ground state is in some doubt; see the notes after the results.", "values": {"filled_shells": {"Tl 6s": {"electrons_per_atom": 1.9, "centre_eV": -4.02, "lower_mark_eV": -5.8, "upper_mark_eV": -1.4}, "Tl 6p": {"electrons_per_atom": 0.8, "centre_eV": null, "lower_mark_eV": null, "upper_mark_eV": -2.2}, "Ti 3d": {"electrons_per_atom": 2.4, "centre_eV": -2.53, "lower_mark_eV": null, "upper_mark_eV": -0.1}, "Cl 3p": {"electrons_per_atom": 5.4, "centre_eV": -3.06, "lower_mark_eV": -4.7, "upper_mark_eV": -1.8}}, "shares_within_0.3_eV_of_the_valence_band_top_percent": {"Ti 3d": 72, "Cl 3p": 21, "Tl 6p": 4, "Tl 6s": 3, "the rest": 1}, "shares_within_0.3_eV_of_the_conduction_band_bottom_percent": {"Ti 3d": 86, "Cl 3p": 9, "Tl 6p": 4, "the rest": 2}, "shares_of_the_highest_filled_state_percent": {"Ti 3d": 63, "Cl 3p": 26, "Tl 6s": 5, "Tl 6p": 4, "the rest": 1}, "shares_of_the_lowest_empty_state_percent": {"Ti 3d": 85, "Tl 6p": 9, "Cl 3p": 5, "the rest": 2}, "other_spins_edge_below_the_valence_band_top_eV": 1.14, "other_spins_edge_above_the_conduction_band_bottom_eV": 0.53, "top_and_bottom_have_opposite_spins": false}, "structure": {"cell": {"a": 6.846, "b": 8.075, "c": 11.793, "beta": 119.5}, "sites": [["Tl", "2a", 0, 0, 0], ["Tl", "4e", 0.1991, 0.0863, 0.7465], ["Ti", "2d", 0.5, 0, 0.5], ["Cl", "4e", 0.1613, 0.1493, 0.4654], ["Cl", "4e", 0.2987, 0.7411, 0.4359], ["Cl", "4e", 0.4044, 0.0567, 0.2739]], "relaxed_in": "r²SCAN+U+rVV10 (U = 1.4 eV on Ti)", "starting_structure": "a calculated one from the Alexandria database"}, "ground_state": {"method": "r²SCAN+U+rVV10", "program": "our DFT code", "energy_above_hull_meV_per_atom": 9, "magnetic_order": "ferromagnetic", "kind_of_order_is_decided_in_this_method": false}, "notes_on_the_results": {"notes": ["Part of Tl 6p lies far down, among the s bands, which pull its lower mark down to −15.4 eV, and can pull its centre too, which comes out at −5.87 eV, so neither is given as a value.", "Part of Ti 3d lies far down, among the s bands, which pull its lower mark down to −7.4 eV, so that isn't given as a value.", "The remaining notes are on the crystal's structure and ground state.", "The magnetic order is undecided, since the lowest states are too close to rank with confidence.", "The gap depends on the order: in r²SCAN+U+rVV10 and on the same k-points, another state, with opposed spins and no net moment, has a gap that is 0.08 eV wider.", "The electrons with a U may settle in several states, and this is the lowest that a search found in this cell."]}, "run_times": {"this_property": ["Our DFT code, r²SCAN+U+rVV10 single point with density of states (20 atoms, 36 k-points, 336-point k-mesh for the density of states, spin-polarised): 90 s on 16 vCPUs (AMD EPYC)."]}}